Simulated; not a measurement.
{"formula": "SrY2In2", "space_group": "P4/mbm", "property": "electric field gradients and quadrupole couplings", "method": {"name": "r²SCAN", "program": "dft", "known_error": "In our tests on 74 crystals, none a known magnet or with a U, 83 quadrupole couplings lay typically 10% from the measured ones, but small ones can be far off, and in four salts with nearly degenerate d orbitals Fe's Mössbauer splittings were mostly 1.6 to 3 times too large."}, "notes": ["The gradients are for atoms at rest. Vzz is the tensor's principal value of largest size. A coupling is the size of eQVzz/h, for the isotope's tabulated quadrupole moment Q (Stone, IAEA, INDC(NDS)-0833, 2021).", "Spin–orbit coupling is left out, which can move the gradients at and beside In. In our tests it moved some heavy elements' by next to nothing, and Bi's in Bi₂Se₃ by over half.", "The gradients are those of the magnetic state, whose order, uneven filling of the orbitals or slight distortion can give a site a gradient or an asymmetry that the structure's symmetry forbids. Where it makes a site's atoms differ, the largest is given. An NQR line leaves out the hyperfine field of that order, which would split it."], "caution": "Some of these results are doubtful; see the notes after them.", "structure": {"cell": {"a": 9.307, "c": 3.479}, "sites": [["Sr", "2a", 0, 0, 0], ["Y", "4g", 0.1255, 0.6255, 0], ["In", "4h", 0.3268, 0.8268, 0.5]], "relaxed_in": "r²SCAN", "starting_structure": "a calculated one from the Alexandria database"}, "values": {"sites": {"Sr": {"Vzz_1e21_V_per_m2": 5.94, "asymmetry": 0.0, "isotope": "87Sr", "quadrupole_coupling_size_MHz": 43.8, "highest_NQR_line_MHz": 7.31}, "Y": {"Vzz_1e21_V_per_m2": -4.75, "asymmetry": 1.0}, "In": {"Vzz_1e21_V_per_m2": -15.7, "asymmetry": 0.49, "Vzz_axis": "at right angles to c", "isotope": "115In", "quadrupole_coupling_size_MHz": 294, "highest_NQR_line_MHz": 48.0}}}, "ground_state": {"method": "r²SCAN", "program": "dft", "energy_above_hull_meV_per_atom": 110, "magnetic_order": "ferromagnetic", "kind_of_order_is_decided_in_this_method": false}, "notes_on_the_results": {"notes": ["By Löwdin's projections, In's p orbital along the axis of Vzz holds 0.98 electrons, and the two across it 0.77 each on average. These counts move charge from anions to cations, so they compare only between sites with like neighbours, and to about 0.03 electron. In our tests such counts followed large changes of a gradient, but not always those of about 10%.", "At Sr and Y, a coarser mesh of k-points may change the gradient by up to a quarter, or by 0.04 × 10²¹ V/m² where it is small.", "Where the asymmetry is near 1, Vzz's sign and axis say little.", "The remaining notes are on the crystal's structure and ground state.", "The magnetic order is undecided, since the lowest states are too close to rank with confidence. DFT often gives a metal weak moments that the real one lacks, so this one's may not be real."]}, "run_times": {"this_property": ["r²SCAN single point with electric field gradients, 2 runs (10 atoms, spin-polarised): 52 s (600 k-points) and 2.0 min (1,372 k-points) on 16 vCPUs (Intel Xeon).", "r²SCAN single point (10 atoms, 288 k-points, spin-polarised): 31 s on 16 vCPUs (AMD EPYC).", "Together these used 55 vCPU-minutes."]}}